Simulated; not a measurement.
{"material": "amorphous SiO₂/largely crystalline HfO₂ with an oxide layer of 50% Ba and 50% Th", "family": "dipole layers between amorphous silica and largely crystalline hafnia", "design": {"dopant": "Ba", "codopant": "Th", "share": 50}, "added_cations_1e14_per_cm2": {"Ba": 3.63, "Th": 3.63}, "method": "Learned potentials made this structure. NEP89 quenched the two films, and PET-MAD relaxed them, and then, with every mass set to 25 u, melted the middle of the stack at 5000 K, held it at 3200 K for 4.5 ps, cooled it to 1400 K in 9 ps and then to 100 K, and relaxed it. r²SCAN at 500 eV (PAW, Γ point, dipole correction) then relaxed it for up to 12 steps, towards 0.12 eV/Å. Atoms tagged 0 stayed where the potentials put them, and those tagged 2 moved as one body. The undoped stacks' and crystalline oxides' values were calculated beforehand in the DFT code, with the same PAW files. A threshold shift is the vacuum step of a blank, which is the same stack with a layer of HfO₂, less this stack's.", "check_against_measurements": "This method missed its check: for six elements, differences between mean shifts were 0.32 V off, where 0.25 was allowed and predicting no change gives 0.44. That supports a large change's direction, and not its size. The other quantities are unchecked. No measured shift was compared for Ba. No measured shift was compared for Th.", "limits": "There is no silicon channel, gate metal or fixed charge, and the layer was put at the interface by hand. The potentials have no explicit long-range electrostatics. PET-MAD's energies favour large dipoles more than r²SCAN's do, so it probably exaggerates differences between layers. The slab's free faces can set its gap. The melt's height is fixed by an assumed volume for each oxide, which the added thickness mostly repeats.", "note": "This is one small glass. Its step scatters from glass to glass by 0.6 to 1.2 V, depending on the layer, so only the mean of many is a prediction. A state's shares are as the DFT code divides it among the atoms, and another division would give other shares.", "zero_of_the_shifts": "The blank only adds HfO₂ to HfO₂, which should shift nothing, yet its vacuum step lies 0.26 ± 0.05 V from that of the stack with no layer, for an unknown cause. So the zero of these shifts is unsure by about that much, and those from the blank were mostly more negative than the measured ones.", "threshold_shift_of_all_cells_V": {"mean": -1.018, "standard_error": 0.074, "cells": 128, "mean_from_the_stack_with_no_layer": -0.753}, "r2SCAN": {"vacuum_step_hafnia_less_silica_eV": 0.758, "slab_gap_eV": 2.59, "highest_filled_state_shares": {"O": 0.96, "Si": 0.0, "Hf": 0.03, "Ba": 0.0, "Th": 0.01}, "lowest_empty_state_shares": {"O": 0.6, "Si": 0.37, "Hf": 0.0, "Ba": 0.02, "Th": 0.0}, "threshold_shift_V": -2.127, "largest_force_left_eV_per_angstrom": 0.106, "dopants": {"Ba": {"effective_coordination_number": 6.16, "oxygen_bond_angstrom": 2.722, "share_of_its_oxygens_on_Si": 0.75, "share_of_its_oxygens_on_Hf": 0.38}, "Th": {"effective_coordination_number": 6.26, "oxygen_bond_angstrom": 2.363, "share_of_its_oxygens_on_Si": 0.3, "share_of_its_oxygens_on_Hf": 0.7}}, "Si_O_Si_bridges": 41, "oxygens_on_one_Si": 14, "O_O_bonds": 0}, "structure_from_the_learned_potentials": {"cell_angstrom": [10.5, 10.5, 30.0], "elements": "O O Si O O O O Si Si O O Si O O O Si O O Si Si Si O O Si O O O Si O O Si Si O O O O O Si Si O O O Si Si O O Si O O Si O O O O O O O O O Si O Si Si O O O O Si Si O O Si Hf O O O Hf Hf O O O Hf O Hf O Hf Hf O O Hf Hf O O O O Hf O O O O Hf Hf O Hf Hf O O O O O O O O O Hf Hf Hf Hf O O O O O Hf O O Hf O O O O Hf O O O Hf Hf O O O Hf O O O O Ba Ba Ba O O Th O O O Th Th O O O Th O Ba O O", "tags": "10001011101011000110110111110011001110110101000100010101111001010000100011221212111121222222212221121212211211221112122212211111111212221122122111111111111111111111", "positions_angstrom": [[5.591, 4.83, 12.166], [0.514, 7.755, 8.276], [7.578, 5.099, 6.315], [5.448, 2.96, 7.669], [1.168, 0.792, 14.872], [6.96, 9.418, 6.097], [8.171, 5.163, 11.632], [7.113, 2.637, 14.911], [2.744, 0.455, 9.88], [1.35, 4.02, 5.73], [2.098, 7.202, 12.329], [0.034, 3.964, 6.715], [1.176, 0.873, 10.362], [3.0, 4.812, 11.909], [3.249, 5.728, 5.96], [6.077, 6.374, 8.568], [7.47, 6.648, 5.741], [9.781, 6.276, 9.927], [10.391, 0.307, 11.248], [3.808, 7.034, 6.725], [4.626, 3.387, 16.401], [8.304, 3.552, 15.502], [5.039, 7.69, 5.896], [7.968, 1.282, 12.308], [3.436, 7.787, 17.894], [9.02, 9.936, 10.661], [5.594, 3.265, 15.023], [4.356, 3.882, 11.638], [6.71, 7.757, 8.001], [0.316, 5.029, 7.906], [8.006, 0.427, 9.621], [0.696, 9.967, 14.101], [4.504, 6.445, 8.099], [2.979, 3.756, 7.801], [7.358, 2.416, 13.269], [3.571, 10.388, 11.108], [0.407, 5.135, 11.951], [4.164, 3.02, 8.626], [9.552, 6.005, 11.512], [9.589, 1.525, 12.049], [4.05, 3.232, 5.478], [1.869, 6.131, 9.913], [5.555, 2.891, 6.062], [6.712, 5.881, 11.681], [9.461, 0.794, 8.908], [3.743, 1.508, 9.034], [9.966, 0.881, 7.379], [7.33, 1.371, 10.762], [0.534, 10.145, 7.066], [2.902, 4.169, 6.21], [2.411, 9.718, 8.806], [6.196, 6.305, 10.152], [6.595, 4.036, 5.55], [4.046, 4.879, 16.524], [0.008, 2.388, 7.102], [2.518, 6.588, 14.963], [6.784, 7.286, 12.451], [4.05, 2.575, 12.451], [0.558, 9.972, 12.452], [0.559, 6.25, 8.917], [9.084, 4.483, 6.149], [2.763, 7.667, 13.813], [1.488, 8.949, 7.72], [4.509, 3.811, 10.003], [8.576, 0.774, 6.569], [6.12, 1.372, 5.887], [6.996, 5.216, 7.85], [7.029, 0.372, 6.823], [1.829, 5.82, 11.531], [2.605, 8.134, 6.834], [6.599, 0.377, 8.448], [6.583, 7.89, 6.377], [6.388, 4.493, 19.084], [10.444, 9.454, 20.353], [6.327, 5.522, 24.514], [1.408, 0.274, 22.708], [9.476, 3.481, 20.303], [2.519, 9.021, 22.99], [0.93, 8.447, 16.922], [9.185, 3.773, 22.51], [8.631, 10.486, 18.233], [10.347, 7.212, 20.493], [7.524, 10.336, 12.921], [3.41, 3.709, 20.413], [3.885, 2.024, 24.478], [1.363, 0.314, 20.161], [10.433, 0.271, 24.095], [3.938, 0.275, 22.514], [9.134, 2.024, 24.47], [2.522, 2.024, 22.999], [7.769, 5.522, 22.986], [9.132, 5.527, 24.466], [6.329, 9.017, 24.515], [5.199, 6.242, 19.319], [1.076, 2.022, 24.522], [5.184, 0.268, 24.099], [3.936, 3.771, 22.515], [6.808, 8.485, 17.941], [1.462, 0.799, 18.202], [6.655, 3.77, 22.707], [3.537, 7.334, 19.966], [5.182, 7.269, 24.093], [7.057, 1.166, 15.567], [5.183, 3.77, 24.1], [7.771, 2.021, 22.992], [4.08, 0.168, 18.696], [2.933, 5.584, 20.922], [1.406, 3.772, 22.709], [10.309, 5.271, 20.64], [7.418, 5.57, 20.594], [9.183, 7.271, 22.503], [6.655, 0.27, 22.705], [1.023, 4.027, 16.07], [5.657, 2.926, 17.586], [8.258, 8.485, 13.428], [10.43, 3.772, 24.098], [8.973, 4.485, 17.136], [2.519, 5.524, 22.992], [1.075, 5.524, 24.516], [9.187, 0.276, 22.508], [9.529, 7.3, 12.433], [3.933, 7.269, 22.509], [6.328, 2.018, 24.519], [4.729, 10.469, 20.531], [10.418, 1.656, 20.366], [5.225, 3.304, 20.167], [8.634, 0.25, 20.246], [8.116, 3.507, 18.8], [4.753, 9.903, 16.071], [2.739, 9.266, 20.788], [6.487, 0.467, 19.803], [10.43, 7.271, 24.09], [5.206, 8.575, 20.398], [1.402, 7.272, 22.698], [3.886, 9.02, 24.465], [7.769, 9.021, 22.985], [1.599, 2.779, 17.481], [8.04, 2.082, 20.967], [6.653, 7.271, 22.697], [1.077, 9.019, 24.515], [6.926, 7.508, 19.729], [9.134, 9.022, 24.46], [3.884, 5.524, 24.47], [9.988, 6.19, 16.823], [9.813, 9.303, 14.611], [5.473, 6.998, 16.062], [4.27, 8.097, 10.901], [1.641, 3.091, 13.827], [1.504, 7.104, 19.407], [3.352, 2.305, 16.284], [6.302, 0.389, 17.551], [7.295, 5.55, 17.515], [7.817, 8.973, 20.912], [7.741, 7.919, 15.186], [9.146, 8.402, 17.009], [1.804, 6.165, 17.102], [10.445, 3.572, 18.366], [2.598, 4.006, 18.604], [2.711, 1.833, 20.86], [2.742, 9.818, 16.892], [4.258, 8.095, 13.473], [4.815, 0.412, 13.611], [2.03, 9.035, 14.34], [8.97, 7.41, 19.11]]}, "structure_after_r2SCAN": {"cell_angstrom": [10.5, 10.5, 30.0], "elements": "O O Si O O O O Si Si O O Si O O O Si O O Si Si Si O O Si O O O Si O O Si Si O O O O O Si Si O O O Si Si O O Si O O Si O O O O O O O O O Si O Si Si O O O O Si Si O O Si Hf O O O Hf Hf O O O Hf O Hf O Hf Hf O O Hf Hf O O O O Hf O O O O Hf Hf O Hf Hf O O O O O O O O O Hf Hf Hf Hf O O O O O Hf O O Hf O O O O Hf O O O Hf Hf O O O Hf O O O O Ba Ba Ba O O Th O O O Th Th O O O Th O Ba O O", "tags": "10001011101011000110110111110011001110110101000100010101111001010000100011221212111121222222212221121212211211221112122212211111111212221122122111111111111111111111", "positions_angstrom": [[5.598, 4.682, 12.146], [0.514, 7.755, 8.276], [7.578, 5.099, 6.315], [5.448, 2.96, 7.669], [0.731, 0.806, 14.96], [6.96, 9.418, 6.097], [8.16, 5.088, 11.58], [6.84, 2.449, 14.748], [2.724, 0.457, 9.887], [1.35, 4.02, 5.73], [1.945, 7.294, 12.25], [0.034, 3.964, 6.715], [1.137, 0.857, 10.362], [3.052, 4.974, 11.893], [3.249, 5.728, 5.96], [6.077, 6.374, 8.568], [7.47, 6.648, 5.741], [9.761, 6.265, 9.894], [10.316, 0.285, 11.217], [3.808, 7.034, 6.725], [4.304, 3.046, 16.145], [8.027, 3.349, 15.336], [5.039, 7.69, 5.896], [7.835, 1.184, 12.232], [3.228, 7.204, 17.749], [8.986, 9.882, 10.592], [5.348, 3.122, 14.812], [4.276, 3.88, 11.606], [6.71, 7.757, 8.001], [0.316, 5.029, 7.906], [7.997, 0.396, 9.59], [0.481, 9.956, 14.134], [4.504, 6.445, 8.099], [2.979, 3.756, 7.801], [7.149, 2.314, 13.119], [3.531, 10.373, 11.108], [0.399, 5.13, 11.888], [4.164, 3.02, 8.626], [9.517, 5.975, 11.476], [9.462, 1.498, 11.968], [4.05, 3.232, 5.478], [1.871, 6.127, 9.877], [5.555, 2.891, 6.062], [6.682, 5.761, 11.656], [9.461, 0.794, 8.908], [3.743, 1.508, 9.034], [9.966, 0.881, 7.379], [7.258, 1.316, 10.68], [0.534, 10.145, 7.066], [2.902, 4.169, 6.21], [2.411, 9.718, 8.806], [6.178, 6.23, 10.136], [6.595, 4.036, 5.55], [3.695, 4.524, 16.313], [0.008, 2.388, 7.102], [2.456, 6.611, 14.853], [6.675, 7.166, 12.415], [3.789, 2.555, 12.284], [0.474, 10.042, 12.479], [0.559, 6.25, 8.917], [9.084, 4.483, 6.149], [2.625, 7.722, 13.731], [1.488, 8.949, 7.72], [4.469, 3.855, 9.969], [8.576, 0.774, 6.569], [6.12, 1.372, 5.887], [6.996, 5.216, 7.85], [7.029, 0.372, 6.823], [1.807, 5.872, 11.504], [2.605, 8.134, 6.834], [6.599, 0.377, 8.448], [6.583, 7.89, 6.377], [6.03, 3.883, 18.969], [10.109, 8.815, 19.973], [5.95, 4.867, 24.218], [1.031, -0.381, 22.412], [9.151, 2.819, 20.029], [2.142, 8.366, 22.694], [0.721, 7.939, 16.744], [8.808, 3.117, 22.213], [8.342, 10.03, 17.964], [10.056, 6.544, 20.271], [7.424, 10.218, 12.792], [3.001, 3.026, 20.061], [3.508, 1.369, 24.182], [1.034, -0.298, 19.854], [10.056, -0.385, 23.799], [3.561, -0.38, 22.218], [8.756, 1.368, 24.173], [2.145, 1.368, 22.702], [7.392, 4.866, 22.69], [8.755, 4.871, 24.169], [5.952, 8.362, 24.218], [4.854, 5.59, 19.178], [0.699, 1.367, 24.226], [4.807, -0.387, 23.803], [3.558, 3.116, 22.218], [6.572, 7.993, 17.754], [1.216, 0.221, 17.916], [6.277, 3.114, 22.411], [3.221, 6.687, 19.816], [4.805, 6.614, 23.796], [6.726, 0.957, 15.335], [4.806, 3.115, 23.804], [7.394, 1.366, 22.696], [3.859, -0.328, 18.492], [2.551, 4.89, 20.626], [1.028, 3.117, 22.412], [10.008, 4.599, 20.318], [7.101, 4.919, 20.432], [8.806, 6.615, 22.207], [6.278, -0.385, 22.408], [0.914, 3.693, 15.692], [5.307, 2.535, 17.324], [8.112, 8.384, 13.404], [10.053, 3.116, 23.801], [8.623, 4.13, 17.032], [2.142, 4.868, 22.696], [0.698, 4.869, 24.22], [8.81, -0.38, 22.211], [9.435, 7.265, 12.388], [3.556, 6.614, 22.212], [5.951, 1.363, 24.222], [4.469, 9.838, 20.315], [10.082, 1.016, 20.076], [4.834, 2.608, 19.894], [8.316, -0.387, 20.012], [7.779, 2.961, 18.563], [4.616, 9.464, 15.937], [2.398, 8.639, 20.489], [6.219, -0.161, 19.583], [10.053, 6.616, 23.793], [4.9, 7.948, 20.164], [1.025, 6.617, 22.401], [3.508, 8.364, 24.168], [7.392, 8.365, 22.688], [1.186, 2.127, 16.925], [7.701, 1.464, 20.678], [6.276, 6.616, 22.401], [0.7, 8.363, 24.218], [6.611, 6.873, 19.424], [8.757, 8.367, 24.164], [3.506, 4.869, 24.174], [9.73, 5.733, 16.615], [9.656, 9.154, 14.551], [5.299, 6.579, 15.848], [4.324, 8.095, 10.931], [1.364, 2.89, 13.445], [1.202, 6.46, 19.156], [3.153, 1.91, 15.802], [6.06, 0.003, 17.35], [6.935, 5.152, 17.505], [7.497, 8.322, 20.627], [7.577, 7.693, 15.092], [8.968, 7.964, 16.96], [1.57, 5.621, 16.851], [10.102, 2.925, 17.912], [2.255, 3.169, 18.217], [2.326, 1.191, 20.595], [2.597, 9.164, 16.837], [4.113, 8.149, 13.357], [4.516, 0.392, 13.69], [1.889, 9.097, 14.308], [8.679, 6.738, 18.899]]}, "run_times": ["melt and quench of 2 cells with the learned potential PET-MAD, 64 runs (164 atoms): 2,105 to 6,146 s each on 4 vCPUs (AMD EPYC, Intel Xeon).", "r²SCAN relaxation, 128 runs (164 atoms): 163 to 2,644 s each on 16 vCPUs (AMD EPYC, Intel Xeon).", "HSE06 single point, 4 runs (164 atoms): 470 to 730 s each on 16 vCPUs (AMD EPYC, Intel Xeon)."]}